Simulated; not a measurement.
{"formula": "CuMg14NiO16", "space_group": "Pmmm", "property": "band gap and magnetic moments under pressure", "method": {"name": "r²SCAN+U (U = 2.4 eV on Ni), from cells of slightly less and more volume with the shape and atoms relaxed, at 0 K", "program": "dft", "known_error": "In our tests of r²SCAN on nine mostly stiff crystals without moments, the gap's dE/d ln V was on average 1.0 eV from the measured one and its dE/dP 7 meV per GPa, though a soft crystal's error per GPa can be many times that, and those tests say nothing of a magnet's slopes."}, "notes": ["The remaining notes are on the crystal's structure and ground state.", "r²SCAN binds monovalent Cu in oxides too weakly against divalent Cu and the metal, by about 0.1 eV for each Cu atom in our test against measurement. So it makes Cu₂O unstable against CuO and Cu, though the real one is stable.", "r²SCAN+U can choose the wrong magnetic order, or give one to a crystal that really has none."], "caution": "The crystal's structure or ground state is in some doubt; see the notes after the results.", "structure": {"cell": {"a": 4.192, "b": 8.36, "c": 8.48}, "sites": [["Cu", "1a", 0, 0, 0], ["Mg", "1e", 0, 0.5, 0], ["Mg", "1g", 0, 0.5, 0.5], ["Mg", "2o", 0.5, 0.2477, 0], ["Mg", "2p", 0.5, 0.2486, 0.5], ["Mg", "2s", 0.5, 0, 0.2525], ["Mg", "2t", 0.5, 0.5, 0.2501], ["Mg", "4u", 0, 0.2471, 0.2519], ["Ni", "1c", 0, 0, 0.5], ["O", "1b", 0.5, 0, 0], ["O", "1d", 0.5, 0, 0.5], ["O", "1f", 0.5, 0.5, 0], ["O", "1h", 0.5, 0.5, 0.5], ["O", "2m", 0, 0.2449, 0], ["O", "2n", 0, 0.2536, 0.5], ["O", "2q", 0, 0, 0.2591], ["O", "2r", 0, 0.5, 0.2476], ["O", "4v", 0.5, 0.2494, 0.2494]], "relaxed_in": "r²SCAN+U (U = 2.4 eV on Ni)", "starting_structure": "a calculated one from the Materials Project"}, "values": {"gap_slope_with_pressure_meV_per_GPa": -8.4, "gap_slope_with_log_volume_eV": 1.42, "least_direct_gap_slope_with_log_volume_eV": null, "log_moment_slope_with_log_volume": 0.19, "hydrostatic_bulk_modulus_GPa": 169}, "ground_state": {"method": "r²SCAN+U", "program": "dft", "energy_above_hull_meV_per_atom": 16, "band_gap_eV": 0.52, "magnetic_order": "antiferromagnetic"}, "notes_on_the_results": {"notes": ["With 2% less and more volume (steps of 0.02 in ln V), and the shape and atoms relaxed, in the same magnetic order, the pressure changes by +3.53 and −3.25 GPa, which is a bulk modulus of 169 GPa. Each 1% of volume changes a by 0.32%, b by 0.31% and c by 0.37%.", "The r²SCAN+U gap changes by −28 meV when squeezed and by +29 meV when stretched, so dE/d ln V is 1.42 eV and dE/dP is −8.4 meV per GPa.", "The least direct gap is given no slope, since the cell folds the bands of a smaller one.", "The integral of the spin density's size, which is 0.09 μB per atom, changes by −0.40% when squeezed and by +0.35% when stretched, so d ln m/d ln V is 0.19.", "The remaining notes are on the crystal's structure and ground state.", "The crystal has moments on Cu, which has no U, and in our tests on such compounds the gap in r²SCAN+U was typically a third of HSE06's."]}, "run_times": {"this_property": ["r²SCAN+U relaxation in a fixed cell, 6 runs (64 atoms, 96 k-points, spin-polarised): from 78 s (3 steps) to 4.5 min (4 steps) on 16 vCPUs (Intel Xeon), summing to 14 min.", "r²SCAN+U single point with band energies, 3 runs (64 atoms, 96 k-points, bands at 40 k-points, spin-polarised): 1.7 to 2.6 min each on 16 vCPUs (Intel Xeon), summing to 6.1 min.", "Together these used 5.5 vCPU-hours."]}}